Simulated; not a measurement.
{"formula": "Y3PtAl3", "space_group": "C2/m", "property": "relaxed structure and formation energy", "method": {"name": "r²SCAN", "program": "dft", "known_error": "On alloys and other crystals with few anions or none in our tests, it missed measured formation enthalpies by 0.05 eV per atom and volumes by 1.5% on average. Its competing phases and elements may have used any of our builds. Put on one zero, their energies agreed within 0.13 meV per atom in nine of ten, but about one magnetic run in fifty ended in another state."}, "notes": ["The values with spin–orbit coupling rest on a further run, with no atom moved. All the others leave it out.", "The hull is built from a list of measured and predicted phases of these elements, in the same method. Most of those were relaxed by a learned potential and then loosely by DFT, which in a few left the potential's cell as it was.", "In our tests the cohesive energies of 22 transition metals missed by 0.4 eV per atom on average, and a compound carries its elements' errors in proportion.", "The states at the Fermi level are averaged over about 0.1 eV.", "A label such as Y1 counts that element's sites, in the structure's order.", "The formation energy is relative to hcp Y (ferromagnetic in r²SCAN, unlike the real metal; the moments lower that metal by about 40 meV per Y atom), fcc Pt and fcc Al.", "Our list of phases has no other structure of this formula, so none was compared."], "values": {"formation_energy_eV_per_atom": -0.77, "energy_above_hull_meV_per_atom": 35, "cohesive_energy_eV_per_atom": 4.89, "band_gap_eV": 0.0, "states_at_fermi_level_per_eV_per_atom": 0.56, "unenhanced_sommerfeld_coefficient_mJ_per_K2_per_mol_of_atoms": 1.32, "density_g_per_cm3": 5.56, "volume_Å3_per_atom": 23.14, "magnetic_order": "none", "formation_energy_with_spin_orbit_eV_per_atom": -0.768, "band_gap_with_spin_orbit_eV": 0.0, "states_at_fermi_level_with_spin_orbit_per_eV_per_atom": 0.57, "dimensions_of_bonding": 3, "is_polar": false, "nearest_neighbours_Å": {"Pt–Al": 2.52, "Al–Al": 2.61, "Y–Pt": 3.03, "Y–Al": 3.08}, "neighbours": {"Y1": "4 Pt (1 at 3.03, 2 at 3.25 and 1 at 3.45 Å), 7 Al at 3.08 to 3.39 Å and 4 Y (1 at 3.60, 1 at 3.67 and 2 at 3.79 Å)", "Y2": "7 Al at 3.12 to 3.18 Å and 6 Y at 3.68 to 3.92 Å", "Y3": "2 Pt at 3.09 Å, 6 Al at 3.12 to 3.21 Å and 6 Y at 3.67 to 3.92 Å", "Pt": "4 Al (2 at 2.52, 1 at 2.60 and 1 at 2.62 Å) and 5 Y (1 at 3.03, 2 at 3.09 and 2 at 3.25 Å)", "Al1": "3 Pt (2 at 2.52 and 1 at 2.62 Å), 6 Y at 3.11 to 3.39 Å and 3 Al (1 at 3.23 and 2 at 3.36 Å)", "Al2": "2 Al at 2.61 and 2.65 Å (108° apart) and 7 Y at 3.12 to 3.18 Å", "Al3": "1 Pt at 2.60 Å, 1 Al at 2.65 Å (Pt–Al–Al 108°) and 7 Y at 3.08 to 3.21 Å"}, "shortest_distances_of_other_pairs_Å": {"Pt–Pt": 3.9}, "lowest_mixture_of_other_formulas": [{"formula": "YAl", "space_group": "Pbcm", "share_of_atoms": 0.571, "formation_energy_eV_per_atom": -0.479, "structure_is_by_analogy": true}, {"formula": "YPtAl", "space_group": "Pnma", "share_of_atoms": 0.429, "formation_energy_eV_per_atom": -1.241, "structure_is_from": "the Materials Project"}], "energy_above_that_mixture_meV_per_atom": 35}, "structure": {"cell": {"a": 10.872, "b": 4.371, "c": 14.455, "beta": 109.38}, "sites": [["Y", "4i", 0.0217, 0, 0.382], ["Y", "4i", 0.1055, 0, 0.9222], ["Y", "4i", 0.2393, 0, 0.2351], ["Pt", "4i", 0.2543, 0, 0.6127], ["Al", "4i", 0.3428, 0, 0.4645], ["Al", "4i", 0.3943, 0, 0.9235], ["Al", "4i", 0.4651, 0, 0.7648]], "relaxed_in": "r²SCAN", "before_relaxation": {"source": "a calculated one from the Alexandria database", "space_group": "C2/m", "cell": {"a": 10.891, "b": 4.373, "c": 14.462, "beta": 109.53}, "sites": [["Y", "4i", 0.0206, 0, 0.3809], ["Y", "4i", 0.1067, 0, 0.9226], ["Y", "4i", 0.2394, 0, 0.2348], ["Pt", "4i", 0.2547, 0, 0.612], ["Al", "4i", 0.348, 0, 0.4649], ["Al", "4i", 0.3938, 0, 0.9235], ["Al", "4i", 0.4668, 0, 0.7654]]}}, "notes_on_the_results": {"notes": ["DFT reaches this structure both by itself and after a learned potential has taken the relaxation's first steps. No distortion of lower symmetry was looked for, except any that an order of spins or orbitals brings, so the crystal may be unstable against one.", "No lower state came from starting with parallel or opposed spins."]}, "run_times": {"relaxation_and_ground_state": ["The learned potential PET-MAD, first guess at the structure, which DFT may not use (14 atoms): 15 s on 4 vCPUs (AMD EPYC).", "r²SCAN single point, 4 runs (14 atoms): from 15 s (120 k-points, light settings) to 40 s (36 k-points, spin-polarised) on 4 vCPUs (AMD EPYC), summing to 1.9 min.", "r²SCAN single point, 9 runs: from 12 s (14 atoms, 120 k-points, spin-polarised, light settings) to 52 s (28 atoms, 60 k-points, spin-polarised, light settings) on 16 vCPUs (AMD EPYC), summing to 3.9 min.", "r²SCAN relaxation, 2 runs (14 atoms): 11 s (54 k-points, 5 steps) and 20 s (120 k-points, 7 steps) on 16 vCPUs (AMD EPYC).", "r²SCAN single point with band energies (14 atoms, 144 k-points, bands at 232 k-points): 23 s on 16 vCPUs (AMD EPYC).", "r²SCAN single point with density of states (14 atoms, 98 k-points, 784-point k-mesh for the density of states): 16 s on 16 vCPUs (AMD EPYC).", "r²SCAN+SOC single point with density of states (14 atoms, 98 k-points, 784-point k-mesh for the density of states): 56 s on 16 vCPUs (AMD EPYC).", "Together these used 1.7 vCPU-hours."]}}